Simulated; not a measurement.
{"formula": "RbBiS2", "space_group": "R-3m", "property": "band gap", "method": {"name": "HSE06, without phonons or spin–orbit coupling, but for the values that name the coupling", "program": "dft", "known_error": "In our tests on 56 compounds of Tl, Pb or Bi, HSE06 without spin–orbit coupling missed the measured gap by 0.5 eV on average, and was usually too wide."}, "notes": ["HSE06's band edges were sought on its k-mesh, at points where the ground state's bands lie at or near their edges, and where its own levels pointed to a narrower gap. So a place that symmetry doesn't fix is usually taken from those bands, and is only rough.", "The change that spin–orbit coupling makes to the gap is from HSE06 made self-consistent with it.", "In our tests on 16 gaps under 4 eV, HSE06 with the coupling was 0.2 eV narrower than measured on average, and it can be 1 eV narrower in an ionic crystal.", "Coordinates of k are in the reciprocal axes of the conventional cell."], "caution": "The crystal's structure or ground state is in some doubt; see the notes after the results.", "values": {"band_gap_eV": 2.06, "gap_type": "indirect", "valence_top_at": "near k = (0.21, 0.21, 1.5)", "conduction_bottom_at": "zone-boundary point k = (0, 0, 1.5)", "least_direct_gap_eV": 2.45, "least_direct_gap_at": "zone-boundary point k = (0, 0, 1.5)", "band_gap_with_spin_orbit_eV": 1.49, "least_direct_gap_with_spin_orbit_eV": 1.88}, "measured": ["Measured: band gap 1.36 eV (300 K, thermal gap)."], "structure": {"cell": {"a": 4.131, "c": 23.009}, "sites": [["Rb", "3a", 0, 0, 0], ["Bi", "3b", 0, 0, 0.5], ["S", "6c", 0, 0, 0.2345]], "relaxed_in": "r²SCAN+rVV10", "starting_structure": "a calculated one from the Materials Project"}, "ground_state": {"method": "r²SCAN+rVV10", "program": "dft", "energy_above_hull_meV_per_atom": 0, "band_gap_eV": 1.69, "band_gap_with_spin_orbit_eV": 1.17, "magnetic_order": "none"}, "notes_on_the_results": {"notes": ["The remaining notes are on the crystal's structure and ground state.", "Learned potentials relaxed some other structures of this formula and put them higher, and DFT didn't calculate them, so one may still be lower."]}, "run_times": {"this_property": ["HSE06 single point with band energies, 2 runs (4 atoms): 6 s (32 k-points, bands at 1 k-point) and 7 s (100 k-points, bands at 5 k-points) on 16 vCPUs (AMD EPYC).", "HSE06+SOC single point with band energies (4 atoms, 32 k-points, bands at 1 k-point): 20 s on 16 vCPUs (AMD EPYC).", "Together these used 8.8 vCPU-minutes."]}}